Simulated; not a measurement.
{"formula": "RbLa2CoO5", "space_group": "P4/mbm", "property": "relaxed structure and formation energy", "method": {"name": "r²SCAN+U (U = 2.3 eV on Co)", "program": "dft", "known_error": "On oxides and halides with a U in our tests, it missed measured formation enthalpies by 0.03 eV per atom and volumes by 1% on average. Its competing phases and elements may have used any of our builds. Put on one zero, their energies agreed within 0.13 meV per atom in nine of ten, but about one magnetic run in fifty ended in another state."}, "notes": ["A learned potential took the relaxation's first steps, and DFT finished it. No distortion of lower symmetry was looked for, except any that an order of spins or orbitals brings, so the crystal may be unstable against one.", "The hull is built from a list of measured and predicted phases of these elements, in the same method. Most of those were relaxed by a learned potential and then loosely by DFT, which in a few left the potential's cell as it was.", "The energies of the metals with a U, and of O₂, F₂ and Cl₂, each have a shift that is fitted to measured formation enthalpies.", "A label such as O1 counts that element's sites, in the structure's order.", "The formation energy is relative to bcc Rb, double hcp La, Co's fitted energy and O₂'s fitted energy.", "Our list of phases has no other structure of this formula, so none was compared.", "In our tests on oxides, the gap in r²SCAN with a U missed measured ones by 0.5 eV on average, and was about as often too wide as too narrow.", "r²SCAN+U can choose the wrong magnetic order, or give one to a crystal that really has none."], "caution": "Some of these results are doubtful; see the notes after them.", "values": {"formation_energy_eV_per_atom": -2.693, "energy_above_hull_meV_per_atom": 21, "band_gap_eV": 2.28, "gap_is_direct": false, "least_direct_gap_eV": 2.31, "density_g_per_cm3": 6.06, "volume_Å3_per_atom": 15.28, "magnetic_order": "ferromagnetic", "kind_of_order_is_decided_in_this_method": false, "net_moment_μB_per_formula_unit": 2.0, "dimensions_of_bonding": 3, "is_polar": false, "nearest_neighbours_Å": {"Co–O": 1.84, "La–O": 2.41, "Rb–O": 2.87}, "neighbours": {"Rb": "10 O (2 at 2.87 and 8 at 3.04 Å)", "La": "8 O (2 at 2.41, 2 at 2.54 and 4 at 2.64 Å)", "Co": "4 O at 1.84 Å [CoO₄ square, angles 85 to 95°]", "O1": "4 La at 2.54 Å and 2 Rb at 2.87 Å", "O2": "1 Co at 1.84 Å, 3 La (1 at 2.41 and 2 at 2.64 Å) and 2 Rb at 3.04 Å"}, "shortest_distances_of_other_pairs_Å": {"La–Co": 3.37, "Rb–Co": 3.46, "La–La": 3.54, "Rb–La": 3.83}, "lowest_mixture_of_other_formulas": [{"formula": "La2O3", "space_group": "P-3m1", "share_of_atoms": 0.556, "formation_energy_eV_per_atom": -3.771, "structure_is_from": "the Materials Project"}, {"formula": "RbCoO2", "space_group": "I-42d", "share_of_atoms": 0.444, "formation_energy_eV_per_atom": -1.393, "structure_is_by_analogy": true}], "energy_above_that_mixture_meV_per_atom": 21}, "structure": {"cell": {"a": 6.921, "c": 5.741}, "sites": [["Rb", "2a", 0, 0, 0], ["La", "4h", 0.1809, 0.6809, 0.5], ["Co", "2d", 0, 0.5, 0], ["O", "2b", 0, 0, 0.5], ["O", "8k", 0.3728, 0.8728, 0.2358]], "relaxed_in": "r²SCAN+U (U = 2.3 eV on Co)", "before_relaxation": {"source": "a calculated one from the Alexandria database", "space_group": "P4/mbm", "cell": {"a": 6.953, "c": 5.772}, "sites": [["Rb", "2a", 0, 0, 0], ["La", "4h", 0.1815, 0.6815, 0.5], ["Co", "2d", 0, 0.5, 0], ["O", "2b", 0, 0, 0.5], ["O", "8k", 0.3727, 0.8727, 0.2363]]}}, "notes_on_the_results": {"notes": ["Another state ties with parallel spins, which are shown by convention.", "The lowest orders that were compared lie within 1 meV per magnetic atom of each other, so in this method the crystal would order only below about 10 K, if at all, unless other pairs of spins couple more strongly.", "Through its 8 O, La shares faces with 5 La, edges with 2 Co, and corners with 2 La and 2 Co. Through its 4 O, Co shares edges with 4 La, and corners with 4 La. That count leaves out Rb.", "The magnetic order is undecided, since the lowest states are too close to rank with confidence.", "Occupations of the d shells' natural orbitals, out of 1 for each spin, with U = 2.3 eV on Co: Co, majority 1.00 × 2, 0.99, 0.96, 0.57 and minority 0.99, 0.94, 0.40, 0.16, 0.13.", "The electrons with a U may settle in several states, and this is the lowest that a search found in this cell. The orbitals with a U have less symmetry than the starting structure, and the atoms were free to follow.", "The band gap runs from the top of the valence bands at Γ in the minority spin to the bottom of the conduction bands at a point near k = (0.28, 0.22, 0.3) in the other. The least direct gap within one spin lies at Γ. Here k is in the reciprocal axes of the conventional cell."]}, "run_times": {"relaxation_and_ground_state": ["The learned potential PET-OMat, first guess at the structure, which DFT may not use (18 atoms): 8 s on 4 vCPUs (AMD EPYC).", "r²SCAN+U single point, 15 runs (spin-polarised): from 19 s (18 atoms, 24 k-points, light settings) to 48 s (18 atoms, 128 k-points) on 4 vCPUs (Intel Xeon), summing to 7.3 min.", "r²SCAN+U single point, 8 runs (spin-polarised, light settings): from 12 s (36 atoms, 12 k-points) to 37 s (36 atoms, 32 k-points) on 16 vCPUs (Intel Xeon), summing to 2.6 min.", "r²SCAN+U search for the lowest filling of the orbitals, 3 runs (18 atoms, spin-polarised, light settings): from 26 s to 7.5 min (both of those: 3×3×3 k-mesh) on 4 vCPUs (Intel Xeon), summing to 11 min.", "r²SCAN+U relaxation, 6 runs (spin-polarised): from 12 s (18 atoms, 72 k-points, 2 steps) to 54 s (36 atoms, 72 k-points, 2 steps) on 16 vCPUs (Intel Xeon), summing to 2.8 min.", "r²SCAN+U single point (18 atoms, 24 k-points, light settings): 15 s on 4 vCPUs (Intel Xeon).", "r²SCAN+U single point with band energies, 2 runs (18 atoms, 144 k-points, spin-polarised): 19 s (bands at 18 k-points) and 31 s (bands at 48 k-points) on 16 vCPUs (Intel Xeon).", "Together these used 2.9 vCPU-hours."]}}